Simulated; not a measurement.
{"molecule": "NbOCl", "what": "How chlorooxoniobium ionises, takes up an electron and breaks into ions, in the gas", "formula": "ClNbO", "about": "Each species is calculated as one molecule in vacuum, in its lowest form found. Molecules are chosen to fill series, and some have never been made.", "series": ["The ions of MOCl, in the gas", "The ions of Nb(O)X, in the gas", "The ions of NbOₙCl, in the gas", "The ions of NbOClₙ, in the gas", "Ions by the loss of O from MOCl, in the gas", "Ions by the loss of O from Nb(O)X, in the gas", "Ions by the loss of O from NbOClₙ, in the gas", "Ions by the loss of Cl from MOCl, in the gas", "Ions by the loss of X from Nb(O)X, in the gas", "Ions by the loss of Cl from NbOₙCl, in the gas", "Ions by the loss of Cl from NbOClₙ, in the gas"], "method": {"program": "PySCF 2.15.1, with density fitting. Our own code converges most of its orbitals, by direct minimisation, moves the atoms, and does some of its sums in a faster order.", "structures": "Relaxed in ωB97X-D3(BJ) and def2-TZVP (def2-SVP on C and H past 12 atoms), with core potentials beyond Kr, and with diffuse s and p functions for an anion. Differences of its forces gave the harmonic vibrations. Hirshfeld's charges and spins rest on spherical, spin-restricted Hartree–Fock atoms in their ground configurations, with fractional fillings.", "search": "A neutral's shapes, conformers and spins were searched with the learned potential OrbMol-v2, and then with DFT. Each ion was relaxed in its likely spins, first in def2-SVP, from the neutral's structure, from forms that the potential proposed and, with up to 8 atoms, from stretched and bent ones. It's the lowest form that any start reached, even if its bonds changed. Other isomers weren't searched for, and may lie lower.", "energies": "Differences of single points on those structures, with all electrons and scalar relativity (X2C), in x2c-TZVPPall with diffuse s, p and d functions (on H, x2c-TZVPall with a diffuse s). Each electronic state is the lowest found in ωB97X-D3(BJ), and the other methods start from it. Open shells are unrestricted, and so is a singlet where that was found to lower it. The main method is ωB97M-V, whose VV10 term is added after convergence, and B2GP-PLYP is a double hybrid. Each species has the spin that is lowest in ωB97M-V, unless all three other functionals put another lower. PBE0, and r²SCAN more so, tend to spread a hole or an extra electron too widely, which makes such ions too stable. An anion counts only if it holds its electron, in ωB97M-V and at its own structure, since the energy of one that doesn't depends on the basis.", "CCSD(T)": "On BHandHLYP's determinant of the same state, in x2c-QZVPPall with diffuse s to f functions (on H, x2c-TZVPPall with diffuse s and p). The empty orbitals are cut to the natural ones with fillings over about 10⁻⁴, and MP2 adds the rest. The valence is correlated, with the outer core of groups 1 to 12 and the filled d shell of groups 13 and 14. It isn't extrapolated to a complete basis.", "shared_terms": "Every method's value includes the same spin–orbit shift, from two-component X2C with Boettger's screening, in a split-valence basis, with 30% exact and 70% non-collinear Slater exchange, whose spin part is scaled where a transition metal's spin would otherwise change. In tests that scaling itself lowered a state by up to 0.14 eV (2% of an ionisation energy), and which states had it isn't recorded. The shift can also miss much of a degenerate level's lowering, which matters most in small radicals of heavy metals. Adiabatic values and thresholds are for 0 K, with the same unscaled zero-point energies. Vertical ones have none. An affinity is positive where the anion lies below the neutral.", "neutrals_whose_search_was_refined_in_PBE0-D3(BJ)_in_dft": ["NbCl"]}, "checks_against_measurements": ["On 24 measured vertical ionisation energies of transition metals' compounds (d⁰ and d¹⁰ halides and oxides, metallocenes and two carbonyls), ωB97M-V is off by a mean of 0.22 eV (2.3%), which passes the limit of 5% that was set beforehand, as do its trends. It had no case like this one, so this counts as unchecked.", "On 23 measured adiabatic ionisation energies of transition metals' compounds (small oxides, carbonyls, Cp compounds and three monofluorides), ωB97M-V is off by a mean of 0.22 eV (2.9%), which passes the limit of 5% that was set beforehand, as do its trends. It had no case like this one, so this counts as unchecked.", "On 36 measured adiabatic electron affinities of transition metals' compounds (mostly oxides and carbonyls, with only two halides), ωB97M-V is off by a mean of 0.20 eV (9.8%), which passes the limit of 12% that was set beforehand, as do its trends. It had no case like this one, so this counts as unchecked.", "On 14 measured vertical detachment energies (two thirds of them of metal halides' closed-shell anions), ωB97M-V is off by a mean of 0.13 eV (2.7%), but that is too few to judge. It gave no value for 1 more. Its mean signed error is -2.0%, and its largest is 0.22 eV. Its differences between related molecules are 17% off, and 5 of the 5 that are clearly not zero have the right sign. The other methods' mean errors are PBE0-D3(BJ) 11.1% on 14, r²SCAN-D4 15.0% on 14, B2GP-PLYP-D3(BJ) 5.4% on 14, CCSD(T) 1.2% on 14.", "On 16 measured thresholds of dissociative ionisation (of halomethanes, three hydrides and three carbonyls), ωB97M-V is off by a mean of 0.25 eV (2.1%), which passes the limit of 3% that was set beforehand, as do its trends. It had no case like this one, so this counts as unchecked.", "Vertical affinities and the other thresholds have no check of their own."], "check_of_the_search": "120 of these molecules, of up to 25 atoms, were drawn at random and calculated again from other starts, with twice the search. Of 63 main-group ones, 59 kept their ionisation energies and adiabatic affinity within 0.05 eV (about 0.5% of an ionisation energy), and in 1 a value changed by over 0.2 eV or only one search found the ion. Of 57 with a transition metal, 54 kept their ionisation energies and adiabatic affinity within 0.05 eV (about 0.5% of an ionisation energy), and in none a value changed by over 0.2 eV or only one search found the ion.", "check_in_a_second_code": "Psi4 1.11 repeated ωB97M-V's single points for 56 small molecules drawn at random, from its own first guess and with no search for the electronic state. Of 99 adiabatic ionisation energies and affinities, 88 agree within 0.02 eV (about 0.2% of an ionisation energy, or 1% of an affinity), and 9 differ by over 0.1 eV. In 8 of those Psi4's total energies are the higher, as they would be if it stopped in a higher state. The median difference is 0.3 meV. ", "doubts": ["Some of these results are doubtful; see the notes after them."], "ionisation": {"vertical_ionisation_energy": {"eV": {"ωB97M-V": 8.03, "PBE0-D3(BJ)": 8.08, "r²SCAN-D4": 8.02, "B2GP-PLYP-D3(BJ)": 7.87, "CCSD(T)": 7.93}, "agreement": "They agree on its sign, and span 0.21 eV (3% of ωB97M-V's).", "of_which_eV": {"spin–orbit": -0.01}}, "adiabatic_ionisation_energy": {"eV": {"ωB97M-V": 7.9, "PBE0-D3(BJ)": 7.93, "r²SCAN-D4": 7.89, "B2GP-PLYP-D3(BJ)": 7.78, "CCSD(T)": 7.83}, "agreement": "They agree on its sign, and span 0.15 eV (2% of ωB97M-V's).", "of_which_eV": {"zero-point": 0.01, "spin–orbit": 0.0}}, "the_ion's_relaxation_from_the_neutral's_structure_in_ωB97M-V_eV": -0.15, "the_orbital_that_is_emptied_in_ωB97M-V": {"percent_on": {"Nb 4d": 84, "Cl 3p": 9, "beyond the free atoms' filled and partly filled shells": 6}, "rms_radius_Å": 1.4, "without_that_electron_it_is_a": "doublet"}}, "attachment": {"vertical_electron_affinity": {"eV": {"ωB97M-V": 1.43, "PBE0-D3(BJ)": 1.49, "r²SCAN-D4": 1.45, "B2GP-PLYP-D3(BJ)": 1.36, "CCSD(T)": 1.5}, "agreement": "They agree on its sign, and span 0.14 eV (10% of ωB97M-V's).", "of_which_eV": {"spin–orbit": 0.0}}, "adiabatic_electron_affinity": {"eV": {"ωB97M-V": 1.63, "PBE0-D3(BJ)": 1.68, "r²SCAN-D4": 1.65, "B2GP-PLYP-D3(BJ)": 1.59, "CCSD(T)": 1.71}, "agreement": "They agree on its sign, and span 0.12 eV (7% of ωB97M-V's).", "of_which_eV": {"zero-point": 0.01, "spin–orbit": 0.0}}, "anion's_vertical_detachment_energy": {"eV": {"ωB97M-V": 1.75, "PBE0-D3(BJ)": 1.86, "r²SCAN-D4": 1.84, "B2GP-PLYP-D3(BJ)": 1.74, "CCSD(T)": 1.86}, "agreement": "They agree on its sign, and span 0.12 eV (7% of ωB97M-V's).", "of_which_eV": {"spin–orbit": 0.0}}, "the_ion's_relaxation_from_the_neutral's_structure_in_ωB97M-V_eV": -0.19, "the_extra_electron's_orbital_in_the_relaxed_anion_in_ωB97M-V": {"percent_on": {"Nb 5s": 49, "Nb 4d": 29, "O 2p": 5, "beyond the free atoms' filled and partly filled shells": 14}, "rms_radius_Å": 2.0, "without_that_electron_it_is_a": "triplet"}}, "breaking": {"a_threshold_is": "The least energy that an electron has to bring, for two parts at rest in their lowest forms. An ion can appear later than that, since no barrier or rate of breaking is calculated, and attachment happens only at the molecule's resonances, which aren't calculated either. A negative threshold means that the step gives out energy. To break a bond into neutrals or an ion pair, an electron usually has to excite the molecule first, which can take several eV more than the energy given. Only the breaks that are listed were calculated, and another, such as one within a ligand or the loss of H2 or HX, may need less.", "breaks": [{"parts": [{"species": "NbCl", "name": "niobium monochloride", "spins": {"NbCl": "quintet", "NbCl⁺": "quartet", "NbCl⁻": "sextet"}, "in_ωB97M-V_eV": {"adiabatic ionisation energy": 7.17, "adiabatic electron affinity": 1.02}}, {"species": "O", "name": "oxygen atom", "spins": {"O": "triplet", "O⁺": "quartet", "O⁻": "doublet"}, "in_ωB97M-V_eV": {"adiabatic ionisation energy": 13.79, "adiabatic electron affinity": 1.47}}], "thresholds": [{"bond dissociation energy at 0 K": "NbOCl → NbCl + O", "eV": {"ωB97M-V": 7.41, "PBE0-D3(BJ)": 7.28, "r²SCAN-D4": 7.54, "B2GP-PLYP-D3(BJ)": 7.73, "CCSD(T)": 7.67}, "agreement": "They agree on its sign, and span 0.45 eV (6% of ωB97M-V's).", "of_which_eV": {"zero-point": -0.08, "spin–orbit": -0.01}}, {"dissociative ionisation": "e⁻ + NbOCl → NbCl⁺ + O + 2 e⁻", "eV": {"ωB97M-V": 14.58, "PBE0-D3(BJ)": 14.54, "r²SCAN-D4": 14.84, "B2GP-PLYP-D3(BJ)": 14.83, "CCSD(T)": 14.81}, "agreement": "They agree on its sign, and span 0.30 eV (2% of ωB97M-V's).", "of_which_eV": {"zero-point": -0.07, "spin–orbit": -0.01}, "dissociation_energy_of_NbOCl⁺_into_these_in_ωB97M-V_eV": 6.68}, {"dissociative ionisation": "e⁻ + NbOCl → NbCl + O⁺ + 2 e⁻", "eV": {"ωB97M-V": 21.2, "PBE0-D3(BJ)": 21.11, "r²SCAN-D4": 21.23, "B2GP-PLYP-D3(BJ)": 21.37, "CCSD(T)": 21.17}, "agreement": "They agree on its sign, and span 0.26 eV (1% of ωB97M-V's).", "of_which_eV": {"zero-point": -0.08, "spin–orbit": -0.01}, "dissociation_energy_of_NbOCl⁺_into_these_in_ωB97M-V_eV": 13.3}, {"dissociative attachment": "e⁻ + NbOCl → NbCl⁻ + O", "eV": {"ωB97M-V": 6.39, "PBE0-D3(BJ)": 6.18, "r²SCAN-D4": 6.38, "B2GP-PLYP-D3(BJ)": 6.76, "CCSD(T)": 6.6}, "agreement": "They agree on its sign, and span 0.58 eV (9% of ωB97M-V's).", "of_which_eV": {"zero-point": -0.08, "spin–orbit": 0.0}, "dissociation_energy_of_NbOCl⁻_into_these_in_ωB97M-V_eV": 8.02}, {"dissociative attachment": "e⁻ + NbOCl → NbCl + O⁻", "eV": {"ωB97M-V": 5.94, "PBE0-D3(BJ)": 5.92, "r²SCAN-D4": 6.05, "B2GP-PLYP-D3(BJ)": 6.35, "CCSD(T)": 6.28}, "agreement": "They agree on its sign, and span 0.43 eV (7% of ωB97M-V's).", "of_which_eV": {"zero-point": -0.08, "spin–orbit": -0.02}, "dissociation_energy_of_NbOCl⁻_into_these_in_ωB97M-V_eV": 7.57}, {"ion pair": "e⁻ + NbOCl → NbCl⁺ + O⁻ + e⁻", "eV": {"ωB97M-V": 13.11, "PBE0-D3(BJ)": 13.18, "r²SCAN-D4": 13.35, "B2GP-PLYP-D3(BJ)": 13.46, "CCSD(T)": 13.41}, "agreement": "They agree on its sign, and span 0.35 eV (3% of ωB97M-V's).", "of_which_eV": {"zero-point": -0.07, "spin–orbit": -0.01}}]}, {"parts": [{"species": "NbO", "name": "niobium monoxide", "spins": {"NbO": "quartet", "NbO⁺": "triplet", "NbO⁻": "triplet"}, "in_ωB97M-V_eV": {"adiabatic ionisation energy": 6.98, "adiabatic electron affinity": 1.16}}, {"species": "Cl", "name": "chlorine atom", "spins": {"Cl": "doublet", "Cl⁺": "triplet", "Cl⁻": "singlet"}, "in_ωB97M-V_eV": {"adiabatic ionisation energy": 12.99, "adiabatic electron affinity": 3.59}}], "thresholds": [{"bond dissociation energy at 0 K": "NbOCl → NbO + Cl", "eV": {"ωB97M-V": 4.57, "PBE0-D3(BJ)": 4.41, "r²SCAN-D4": 4.52, "B2GP-PLYP-D3(BJ)": 4.51, "CCSD(T)": 4.44}, "agreement": "They agree on its sign, and span 0.16 eV (4% of ωB97M-V's).", "of_which_eV": {"zero-point": -0.03, "spin–orbit": -0.03}}, {"dissociative ionisation": "e⁻ + NbOCl → NbO⁺ + Cl + 2 e⁻", "eV": {"ωB97M-V": 11.54, "PBE0-D3(BJ)": 11.68, "r²SCAN-D4": 12.0, "B2GP-PLYP-D3(BJ)": 11.62, "CCSD(T)": 11.62}, "agreement": "They agree on its sign, and span 0.46 eV (4% of ωB97M-V's).", "of_which_eV": {"zero-point": -0.03, "spin–orbit": -0.04}, "dissociation_energy_of_NbOCl⁺_into_these_in_ωB97M-V_eV": 3.65}, {"dissociative ionisation": "e⁻ + NbOCl → NbO + Cl⁺ + 2 e⁻", "eV": {"ωB97M-V": 17.55, "PBE0-D3(BJ)": 17.38, "r²SCAN-D4": 17.55, "B2GP-PLYP-D3(BJ)": 17.39, "CCSD(T)": 17.34}, "agreement": "They agree on its sign, and span 0.21 eV (1% of ωB97M-V's).", "of_which_eV": {"zero-point": -0.03, "spin–orbit": -0.01}, "dissociation_energy_of_NbOCl⁺_into_these_in_ωB97M-V_eV": 9.66}, {"dissociative attachment": "e⁻ + NbOCl → NbO⁻ + Cl", "eV": {"ωB97M-V": 3.41, "PBE0-D3(BJ)": 3.48, "r²SCAN-D4": 3.65, "B2GP-PLYP-D3(BJ)": 3.48, "CCSD(T)": 3.18}, "agreement": "They agree on its sign, and span 0.47 eV (14% of ωB97M-V's).", "of_which_eV": {"zero-point": -0.04, "spin–orbit": -0.04}, "dissociation_energy_of_NbOCl⁻_into_these_in_ωB97M-V_eV": 5.04}, {"dissociative attachment": "e⁻ + NbOCl → NbO + Cl⁻", "eV": {"ωB97M-V": 0.98, "PBE0-D3(BJ)": 0.89, "r²SCAN-D4": 0.95, "B2GP-PLYP-D3(BJ)": 1.0, "CCSD(T)": 0.92}, "agreement": "They agree on its sign, and span 0.11 eV (11% of ωB97M-V's).", "of_which_eV": {"zero-point": -0.03, "spin–orbit": 0.01}, "dissociation_energy_of_NbOCl⁻_into_these_in_ωB97M-V_eV": 2.61}, {"ion pair": "e⁻ + NbOCl → NbO⁺ + Cl⁻ + e⁻", "eV": {"ωB97M-V": 7.96, "PBE0-D3(BJ)": 8.16, "r²SCAN-D4": 8.42, "B2GP-PLYP-D3(BJ)": 8.11, "CCSD(T)": 8.1}, "agreement": "They agree on its sign, and span 0.46 eV (6% of ωB97M-V's).", "of_which_eV": {"zero-point": -0.03, "spin–orbit": 0.0}}]}], "notes": ["In ωB97M-V the lowest dissociative ionisation here is e⁻ + NbOCl → NbO⁺ + Cl + 2 e⁻, at 11.54 eV. It's the lowest in the other methods too.", "In ωB97M-V the lowest dissociative attachment here is e⁻ + NbOCl → NbO + Cl⁻, at 0.98 eV. It's the lowest in the other methods too."]}, "structures": [{"species": "NbOCl", "spin": "triplet", "⟨S²⟩_in_ωB97M-V": 2.01, "spins_relaxed": ["singlet", "triplet"], "electronic_energies_of_other_low_spins_over_this_one_eV": {"singlet": {"ωB97M-V": 0.28, "PBE0-D3(BJ)": 0.3, "r²SCAN-D4": 0.22, "B2GP-PLYP-D3(BJ)": 0.27, "note": "This is a mixture of spins (⟨S²⟩ is 1.00 in ωB97M-V), so the pure singlet's gap may differ much. It's probably about twice as large."}}, "starts_relaxed": {"by the learned potential": 18, "by DFT": 10}, "in_ωB97X-D3(BJ)": {"parts": [{"part": "Nb", "count": 1, "Hirshfeld_charge_e": 0.68, "Hirshfeld_spin": 1.97}, {"part": "O", "count": 1, "distances_Å": {"Nb–O": 1.678}, "Hirshfeld_charge_e": -0.4, "Hirshfeld_spin": -0.02}, {"part": "Cl", "count": 1, "distances_Å": {"Nb–Cl": 2.322}, "Hirshfeld_charge_e": -0.28, "Hirshfeld_spin": 0.06}], "angles_degrees": {"Cl–Nb–O": [119]}, "zero_point_energy_eV": 0.099, "harmonic_wavenumbers_cm⁻¹": "153 397 1054", "atoms_Å": "Nb 0.000 0.000 0.000; O -0.261 -1.650 0.158; Cl 1.847 0.943 1.045"}}, {"species": "NbOCl⁺", "spin": "doublet", "⟨S²⟩_in_ωB97M-V": 0.75, "spins_relaxed": ["doublet", "quartet"], "starts_relaxed": {"by the learned potential": 24, "by DFT": 9}, "in_ωB97X-D3(BJ)": {"parts": [{"part": "Nb", "count": 1, "Hirshfeld_charge_e": 1.27, "Hirshfeld_spin": 0.99}, {"part": "O", "count": 1, "distances_Å": {"Nb–O": 1.641}, "Hirshfeld_charge_e": -0.24, "Hirshfeld_spin": -0.02}, {"part": "Cl", "count": 1, "distances_Å": {"Nb–Cl": 2.221}, "Hirshfeld_charge_e": -0.03, "Hirshfeld_spin": 0.04}], "angles_degrees": {"Cl–Nb–O": [111]}, "zero_point_energy_eV": 0.112, "harmonic_wavenumbers_cm⁻¹": "193 482 1135", "atoms_Å": "Nb 0.000 0.000 0.000; O -0.076 -1.597 0.373; Cl 1.742 0.955 0.991"}}, {"species": "NbOCl⁻", "spin": "quartet", "⟨S²⟩_in_ωB97M-V": 3.76, "spins_relaxed": ["doublet", "quartet"], "electronic_energies_of_other_low_spins_over_this_one_eV": {"doublet": {"ωB97M-V": 0.24, "PBE0-D3(BJ)": 0.37, "r²SCAN-D4": 0.35, "B2GP-PLYP-D3(BJ)": 0.27, "note": "This is a mixture of spins (⟨S²⟩ is 1.43 in ωB97M-V), so the pure doublet's gap may differ much."}}, "starts_relaxed": {"by the learned potential": 40, "by DFT": 16}, "in_ωB97X-D3(BJ)": {"parts": [{"part": "Nb", "count": 1, "Hirshfeld_charge_e": -0.01, "Hirshfeld_spin": 2.95}, {"part": "O", "count": 1, "distances_Å": {"Nb–O": 1.723}, "Hirshfeld_charge_e": -0.55, "Hirshfeld_spin": -0.01}, {"part": "Cl", "count": 1, "distances_Å": {"Nb–Cl": 2.453}, "Hirshfeld_charge_e": -0.45, "Hirshfeld_spin": 0.07}], "angles_degrees": {"Cl–Nb–O": [132]}, "zero_point_energy_eV": 0.086, "harmonic_wavenumbers_cm⁻¹": "124 309 950", "atoms_Å": "Nb 0.000 0.000 0.000; O -0.538 -1.636 -0.059; Cl 1.931 1.071 1.067"}}], "notes_on_the_results": {"doubts": ["CCSD(T) is unsure, since its triples move it by 0.70 eV for e⁻ + NbOCl → NbCl + O⁺ + 2 e⁻ (and over 0.6 eV for 3 more thresholds).", "The quartet of NbCl⁻ lies too close to its sextet to be sure of its spin.", "In the reference determinant of B2GP-PLYP-D3(BJ), NbO⁻ is a mixture of spins (⟨S²⟩ is 2.24, against 2.00 for a pure triplet), which makes B2GP-PLYP-D3(BJ) less sure."]}, "run_times": ["search over shapes, conformers and spins, with the learned potential OrbMol-v2, 2 runs (2 to 3 atoms): 10 to 11 s each on 4 vCPUs (AMD EPYC).", "ωB97X-D3(BJ) relaxations of a neutral species, with its vibrations, and its single points in four functionals and with spin–orbit coupling, and its ions at that structure, its Hartree–Fock orbitals and its dipole in small fields, in PySCF, 5 runs (1 to 3 atoms): 20 to 600 s each on 4 vCPUs (AMD EPYC).", "CCSD(T) in a quadruple-zeta basis, in PySCF, 3 runs (3 atoms): 184 to 454 s each on 8 vCPUs (AMD EPYC).", "search over the ions' shapes, conformers and spins, with the learned potential OrbMol-v2 (3 atoms): 19 s on 4 vCPUs (AMD EPYC).", "ωB97X-D3(BJ) relaxations of a cation, with its vibrations, and its single points in four functionals and with spin–orbit coupling, in PySCF, 5 runs (1 to 3 atoms): 7 to 229 s each on 4 vCPUs (AMD EPYC).", "ωB97X-D3(BJ) relaxations of an anion, with its vibrations, and its single points in four functionals and with spin–orbit coupling, in PySCF, 5 runs (1 to 3 atoms): 10 to 490 s each on 4 vCPUs (AMD EPYC).", "CCSD(T) in a quadruple-zeta basis, in PySCF, 12 runs (1 to 2 atoms): 5 to 231 s each on 4 vCPUs (AMD EPYC, Intel Xeon)."]}